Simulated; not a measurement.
{"formula": "NaBeCrSe3", "space_group": "Cmcm", "property": "orbital make-up of the electronic states", "method": {"name": "r²SCAN, with Löwdin's projections of the states", "program": "our DFT code", "known_error": "In our tests on 61 crystals, our DFT code and VASP agreed within 0.05 eV on a centre and 1 point on a share nine times in ten, but another choice of orbitals often changes a share by 10 to 60% of itself, and typically moves a centre by 0.1 eV, or by 0.3 for an early metal's d and 0.7 for a metal's p."}, "notes": ["Our DFT code projects the states on free atoms' orbitals, made orthogonal by Löwdin's method, and our own script averages over energy, so counts and shares are approximate.", "A shell's centre is the mean energy of the middle 80% of its filled states, over all its element's atoms, and its marks are the means around their 10% and 90% points. Its count includes its share of the bonds, so a formally empty shell has one too.", "Energies are from the valence-band top, and states are counted down to −17 eV. A shell may have gaps between its marks, so its centre is a mean and needn't be a level. Weight in a distant band can pull a mark far out, and the centre too.", "The shares of the highest filled and the lowest empty state are means over any states that are degenerate with them. Those within 0.3 eV can differ, since a flatter band nearby can outweigh that state.", "The rest of the states lies in shells that aren't named, such as most elements' outer s, or in no orbital, as between the atoms. Most metals' empty p shells aren't projected on, so their neighbours' counts and shares take in part of that weight.", "These states are calculated without spin–orbit coupling, which would split Se 4p.", "The remaining notes are on the crystal's structure and ground state.", "r²SCAN can choose the wrong magnetic order, or give one to a crystal that really has none."], "caution": "The crystal's structure or ground state is in some doubt; see the notes after the results.", "structure": {"cell": {"a": 3.695, "b": 13.374, "c": 9.804}, "sites": [["Na", "4c", 0, 0.25, 0.25], ["Be", "4c", 0, 0.5331, 0.25], ["Cr", "4a", 0, 0, 0], ["Se", "4c", 0, 0.9314, 0.25], ["Se", "8f", 0, 0.3768, 0.5618]], "relaxed_in": "r²SCAN", "starting_structure": "a calculated one from the Open Quantum Materials Database"}, "values": {"filled_shells": {"Cr 3d": {"electrons_per_atom": 4.7, "centre_eV": -2.06, "lower_mark_eV": -4.4, "upper_mark_eV": -0.8}, "Se 4p": {"electrons_per_atom": 4.7, "centre_eV": -2.57, "lower_mark_eV": -4.6, "upper_mark_eV": -0.7}}, "shares_within_0.3_eV_of_the_valence_band_top_percent": {"Se 4p": 89, "Cr 3d": 8, "the rest": 3}, "shares_within_0.3_eV_of_the_conduction_band_bottom_percent": {"Cr 3d": 63, "Se 4p": 27, "the rest": 10}, "shares_of_the_highest_filled_state_percent": {"Se 4p": 98, "the rest": 2}, "shares_of_the_lowest_empty_state_percent": {"Cr 3d": 71, "Se 4p": 20, "the rest": 9}}, "ground_state": {"method": "r²SCAN", "program": "our DFT code", "energy_above_hull_meV_per_atom": 64, "magnetic_order": "antiferromagnetic"}, "notes_on_the_results": {"notes": ["The remaining notes are on the crystal's structure and ground state.", "Without a U, the gap in r²SCAN of a compound with moments on an open d shell can be several times too narrow."]}, "run_times": {"this_property": ["Our DFT code, r²SCAN single point with density of states (12 atoms, 147 k-points, 1,536-point k-mesh for the density of states, spin-polarised): 44 s on 16 vCPUs (AMD EPYC)."]}}